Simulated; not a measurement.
{"formula": "Nb9Co4Ge", "space_group": "I4/mcm", "property": "Bader charges", "method": {"name": "r²SCAN, with Bader's analysis of the density", "program": "our DFT code", "known_error": "In our tests on over 100 crystals, our DFT code's and VASP's mean charges of an element differed by 0.01 e in the median, and by about 0.3 e at most, in perchlorates, where our DFT code's match a calculation with all the electrons."}, "notes": ["Sites are numbered by element in the order of the structure's list, and are given only where an element's atoms differ by 0.05 e or more.", "A Bader charge is not an oxidation state: in a salt it's usually smaller, and in an alloy it also counts how the atoms share the space.", "Our own script averages the atoms' charges, and gives any maximum of the density on a bond between two like atoms of a non-metal or metalloid to those atoms.", "Electrons between the atoms, as in an electride, count as an atom's unless the density has a maximum there.", "The remaining notes are on the crystal's structure and ground state.", "r²SCAN puts the magnetic metals Cr, Fe and Co too low in energy beside many of their compounds, so one that has been made can seem unstable, most of all where that element is among its competing phases.", "r²SCAN can give a metal moments that are too large, or that the real one lacks, and can choose the wrong order."], "caution": "The crystal's structure or ground state is in some doubt; see the notes after the results.", "values": {"mean_charges_e": {"Nb": 0.52, "Co": -0.9, "Ge": -1.1}, "charges_of_unlike_sites_e": {"Nb1": 0.46, "Nb2": 0.48, "Nb3": 0.58, "Co1": -0.78, "Co2": -1.02}, "mean_basin_volumes_Å3": {"Nb": 15.8, "Co": 14.4, "Ge": 17.9}}, "structure": {"cell": {"a": 13.106, "c": 5.078}, "sites": [["Nb", "4b", 0, 0.5, 0.25], ["Nb", "16k", 0.0691, 0.2949, 0], ["Nb", "16k", 0.0863, 0.8339, 0], ["Co", "8e", 0.25, 0.25, 0.25], ["Co", "8h", 0.1325, 0.6325, 0], ["Ge", "4a", 0, 0, 0.25]], "relaxed_in": "r²SCAN", "starting_structure": "a calculated one from the Materials Project"}, "ground_state": {"method": "r²SCAN", "program": "our DFT code", "energy_above_hull_meV_per_atom": 39, "magnetic_order": "antiferromagnetic", "kind_of_order_is_decided_in_this_method": false}, "notes_on_the_results": {"notes": ["The remaining notes are on the crystal's structure and ground state.", "The magnetic order is undecided, since the lowest states are too close to rank with confidence.", "In its magnetic order, a distortion shifts atoms by up to 0.01 Å, which is averaged out in the structure that is given."]}, "run_times": {"this_property": ["Our DFT code, r²SCAN single point with Bader charges (28 atoms, 288 k-points, spin-polarised): 14 min on 16 vCPUs (AMD EPYC)."]}}